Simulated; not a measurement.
{"series": "Permittivity and gap: anatase TiO₂ with n times 1 In for Ti and 1 F for O, in the lowest arrangement found, stress-free", "what_changes": "the share", "about": "These values are gathered from the members' own records, and the series may have further members that aren't given here. A pair of members is compared in the methods that have both. The methods disagree on it if two put it in opposite orders, each by more than any stated margin, and it's otherwise too close to tell if one is within that margin. Signs are counted likewise. A percentage is null where the mean size is within the margin. Agreement between methods doesn't show that they're right.", "quantities": [{"quantity": "1000 over the mean static permittivity", "methods_and_checks": [{"for": ["n = 0"], "about": "DFT in VASP at 0 K, in small ordered cells, from structures that the learned potential PET-MAD proposed. Each functional has its own relaxations. A ferroelectric cell's permittivity is that of one frozen domain. So a dopant or strain that makes it more polar can lower it here, and yet raise it at room temperature, by bringing the Curie point nearer. No such permittivity has a check against measurements. Of the checks against measurements that bear on such cells, r²SCAN+rVV10 passed 1 and missed 2, as the members' records say."}, {"for": ["n = 1 in 16 formula units, Ti₁₅InO₃₁F", "n = 1 in 8 formula units, Ti₇InO₁₅F", "n = 2 in 8 formula units, Ti₆In₂O₁₄F₂"], "about": "DFT in VASP at 0 K, in small ordered cells, from structures that the learned potential PET-MAD proposed. Each functional has its own relaxations. A ferroelectric cell's permittivity is that of one frozen domain. So a dopant or strain that makes it more polar can lower it here, and yet raise it at room temperature, by bringing the Curie point nearer. No such permittivity has a check against measurements. Of the checks against measurements that bear on such cells, r²SCAN+rVV10 passed 1 and missed 3, as the members' records say. It missed the check of changes with doping and alloying. A doped cell is one arrangement in one shape of cell, either of which can decide the sign of a change."}], "members": [{"member": "n = 0", "r²SCAN+rVV10": 21.0, "PBEsol": 19.3, "LDA": 22.4}, {"member": "n = 1 in 16 formula units, Ti₁₅InO₃₁F", "note": "By formal charges, its ions' shifts give a polarisation in µC/cm² of 1.8 in r²SCAN+rVV10, 2 in PBEsol and 1.8 in the LDA. Its own record lists a doubt.", "r²SCAN+rVV10": 17.3, "PBEsol": 11.3, "LDA": 21.3}, {"member": "n = 1 in 8 formula units, Ti₇InO₁₅F", "note": "By formal charges, its ions' shifts give a polarisation in µC/cm² of 4.9 in r²SCAN+rVV10, 4.8 in PBEsol and 4.8 in the LDA.", "r²SCAN+rVV10": 21.3, "PBEsol": 19.2, "LDA": 24.5}, {"member": "n = 2 in 8 formula units, Ti₆In₂O₁₄F₂", "note": "As the cell repeats, its added In atoms form endless sheets of sites under 4 Å apart.", "r²SCAN+rVV10": 25.3, "PBEsol": 23.6, "LDA": 29.0}], "agreement": {"margin": 0.4, "all methods": {"on_each_member's_sign": {"agree": 4, "disagree": 0}, "on_each_pair's_order": {"agree": 5, "disagree": 0, "too_close_to_tell": 1}}, "PBEsol against r²SCAN+rVV10": {"on_each_member's_sign": {"agree": 4, "disagree": 0}, "on_each_pair's_order": {"agree": 5, "disagree": 0, "too_close_to_tell": 1}, "mean_difference": -2.88, "mean_absolute_difference_as_percent_of_the_mean_size": 13.5, "mean_absolute_difference_in_changes_between_members_as_percent_of_their_mean_size": 54.7}, "LDA against r²SCAN+rVV10": {"on_each_member's_sign": {"agree": 4, "disagree": 0}, "on_each_pair's_order": {"agree": 5, "disagree": 0, "too_close_to_tell": 1}, "mean_difference": 3.07, "mean_absolute_difference_as_percent_of_the_mean_size": 14.5, "mean_absolute_difference_in_changes_between_members_as_percent_of_their_mean_size": 34.2}}}, {"quantity": "the permittivity between fields of ±1 MV/cm along the most polarisable axis", "methods_and_checks": [{"for": ["n = 0"], "about": "DFT in VASP at 0 K, in small ordered cells, from structures that the learned potential PET-MAD proposed. Each functional has its own relaxations. Of the checks against measurements that bear on such cells, r²SCAN+rVV10 passed none and missed 1, as the members' records say."}, {"for": ["n = 1 in 16 formula units, Ti₁₅InO₃₁F", "n = 1 in 8 formula units, Ti₇InO₁₅F", "n = 2 in 8 formula units, Ti₆In₂O₁₄F₂"], "about": "DFT in VASP at 0 K, in small ordered cells, from structures that the learned potential PET-MAD proposed. Each functional has its own relaxations. Of the checks against measurements that bear on such cells, r²SCAN+rVV10 passed none and missed 1, as the members' records say. A doped cell is one arrangement in one shape of cell, either of which can decide the sign of a change."}], "members": [{"member": "n = 0", "r²SCAN+rVV10": 57.3, "PBEsol": 62.6, "LDA": 53.1}, {"member": "n = 1 in 16 formula units, Ti₁₅InO₃₁F", "note": "Its own record lists a doubt.", "r²SCAN+rVV10": 72.4, "PBEsol": 80.4, "LDA": 63.0}, {"member": "n = 1 in 8 formula units, Ti₇InO₁₅F", "r²SCAN+rVV10": 71.4, "PBEsol": 78.5, "LDA": 59.4}, {"member": "n = 2 in 8 formula units, Ti₆In₂O₁₄F₂", "note": "As the cell repeats, its added In atoms form endless sheets of sites under 4 Å apart.", "r²SCAN+rVV10": 47.3, "PBEsol": 50.5, "LDA": 40.3}], "agreement": {"margin": 1.9, "all methods": {"on_each_member's_sign": {"agree": 4, "disagree": 0}, "on_each_pair's_order": {"agree": 5, "disagree": 0, "too_close_to_tell": 1}}, "PBEsol against r²SCAN+rVV10": {"on_each_member's_sign": {"agree": 4, "disagree": 0}, "on_each_pair's_order": {"agree": 5, "disagree": 0, "too_close_to_tell": 1}, "mean_difference": 5.9, "mean_absolute_difference_as_percent_of_the_mean_size": 9.5, "mean_absolute_difference_in_changes_between_members_as_percent_of_their_mean_size": 18.1}, "LDA against r²SCAN+rVV10": {"on_each_member's_sign": {"agree": 4, "disagree": 0}, "on_each_pair's_order": {"agree": 5, "disagree": 0, "too_close_to_tell": 1}, "mean_difference": -8.15, "mean_absolute_difference_as_percent_of_the_mean_size": 13.1, "mean_absolute_difference_in_changes_between_members_as_percent_of_their_mean_size": 28.9}}}, {"quantity": "the gap, in eV", "methods_and_checks": [{"for": ["n = 0"], "about": "DFT in VASP at 0 K, in small ordered cells, from structures that the learned potential PET-MAD proposed. Each functional has its own relaxations, but for the hybrids and any G₀W₀, which are on the r²SCAN+rVV10 structures. Of the checks against measurements that bear on such cells, HSE06 passed 1 and missed none, as the members' records say."}, {"for": ["n = 1 in 16 formula units, Ti₁₅InO₃₁F", "n = 1 in 8 formula units, Ti₇InO₁₅F", "n = 2 in 8 formula units, Ti₆In₂O₁₄F₂"], "about": "DFT in VASP at 0 K, in small ordered cells, from structures that the learned potential PET-MAD proposed. Each functional has its own relaxations, but for the hybrids and any G₀W₀, which are on the r²SCAN+rVV10 structures. Of the checks against measurements that bear on such cells, HSE06 passed 1 and missed none, as the members' records say. A doped cell is one arrangement in one shape of cell, either of which can decide the sign of a change."}], "members": [{"member": "n = 0", "r²SCAN+rVV10": 2.55, "PBEsol": 2.14, "LDA": 2.11, "HSE06": 3.69, "dielectric-dependent hybrid": 3.5, "G₀W₀": 3.91}, {"member": "n = 1 in 16 formula units, Ti₁₅InO₃₁F", "note": "Its own record lists a doubt.", "r²SCAN+rVV10": 2.57, "PBEsol": 2.18, "LDA": 2.15, "HSE06": 3.71, "dielectric-dependent hybrid": 3.6}, {"member": "n = 1 in 8 formula units, Ti₇InO₁₅F", "r²SCAN+rVV10": 2.5, "PBEsol": 2.12, "LDA": 2.09, "HSE06": 3.65, "dielectric-dependent hybrid": 3.62}, {"member": "n = 2 in 8 formula units, Ti₆In₂O₁₄F₂", "note": "As the cell repeats, its added In atoms form endless sheets of sites under 4 Å apart.", "r²SCAN+rVV10": 2.52, "PBEsol": 2.14, "LDA": 2.12, "HSE06": 3.68, "dielectric-dependent hybrid": 3.77}], "agreement": {"margin": 0.02, "all methods": {"on_each_member's_sign": {"agree": 4, "disagree": 0}, "on_each_pair's_order": {"agree": 0, "disagree": 3, "too_close_to_tell": 3}}, "PBEsol against r²SCAN+rVV10": {"on_each_member's_sign": {"agree": 4, "disagree": 0}, "on_each_pair's_order": {"agree": 2, "disagree": 0, "too_close_to_tell": 4}, "mean_difference": -0.39, "mean_absolute_difference_as_percent_of_the_mean_size": 15.4, "mean_absolute_difference_in_changes_between_members_as_percent_of_their_mean_size": 41.7}, "LDA against r²SCAN+rVV10": {"on_each_member's_sign": {"agree": 4, "disagree": 0}, "on_each_pair's_order": {"agree": 2, "disagree": 0, "too_close_to_tell": 4}, "mean_difference": -0.417, "mean_absolute_difference_as_percent_of_the_mean_size": 16.5, "mean_absolute_difference_in_changes_between_members_as_percent_of_their_mean_size": 54.2}, "HSE06 against r²SCAN+rVV10": {"on_each_member's_sign": {"agree": 4, "disagree": 0}, "on_each_pair's_order": {"agree": 3, "disagree": 0, "too_close_to_tell": 3}, "mean_difference": 1.15, "mean_absolute_difference_as_percent_of_the_mean_size": 45.3, "mean_absolute_difference_in_changes_between_members_as_percent_of_their_mean_size": 29.2}, "dielectric-dependent hybrid against r²SCAN+rVV10": {"on_each_member's_sign": {"agree": 4, "disagree": 0}, "on_each_pair's_order": {"agree": 0, "disagree": 3, "too_close_to_tell": 3}, "mean_difference": 1.09, "mean_absolute_difference_as_percent_of_the_mean_size": 42.9, "mean_absolute_difference_in_changes_between_members_as_percent_of_their_mean_size": 412.5}}}]}